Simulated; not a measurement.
{"formula": "Al2O3", "space_group": "R-3c", "property": "relaxed structure and ground state", "method": {"name": "vdW-DF3-opt2", "program": "VASP 6.6.1", "in_general": "The crystal is relaxed with density functional theory in VASP, a plane-wave PAW code, using vdW-DF3-opt2, a nonlocal van der Waals functional, with spin. DFT starts from a learned potential's guess (PET-MAD or PET-OMat) where that lies near the starting structure, and from the starting structure too where the guess goes far. A few collinear magnetic orders are tried wherever a moment survives, and the relaxation keeps the starting symmetry unless such an order lowers it. All this is at 0 K, for perfectly ordered crystals, without zero-point energy, spin–orbit coupling or a Hubbard U. VASP gives the energies, forces and stresses, and our own optimiser moves the atoms and the cell, with the stress corrected for the finite cutoff."}, "values": {"volume_Å3_per_atom": 8.63, "density_g_per_cm3": 3.93, "formation_energy_eV_per_atom": -3.261, "band_gap_eV": 6.1, "least_direct_gap_eV": 6.1, "magnetic_order": "none"}, "structure": {"cell": {"a": 4.787, "c": 13.042}, "sites": [["Al", "12c", 0, 0, 0.1477], ["O", "18e", 0.306, 0, 0.25]], "relaxed_in": "vdW-DF3-opt2", "starting_structure": "a measured one from the Crystallography Open Database", "before_relaxation": {"space_group": "R-3c", "cell": {"a": 4.758, "c": 12.99}, "sites": [["Al", "12c", 0, 0, 0.1477], ["O", "18e", 0.3062, 0, 0.25]]}}, "measured": ["Measured at 298 K: a = 4.758 Å and c = 12.990 Å (Schreyer et al., Journal of Applied Crystallography, 2014; COD 2300448). The relaxed volume is 1.6% larger. In the measured cell, the relaxed fractional coordinates put every atom within 0.01 Å of its measured place."], "notes_on_the_results": {"notes": ["Relaxed Al₂O₃: space group R-3c, 10 atoms in the primitive cell, 8.63 Å³ per atom, 3.93 g/cm³", "Neighbours: Al has 6 O (3 at 1.86 and 3 at 1.98 Å) [AlO₆ octahedron, angles 80 to 101°]. O has 4 Al (2 at 1.86 and 2 at 1.98 Å). The shortest Al–Al distance is 2.67 Å.", "Formation energy: −3.261 eV per atom, from fcc Al (space group Fm-3m) and O₂ molecules.", "Magnetism: no moments survive from a start with parallel spins.", "Band gap (vdW-DF3-opt2): 6.10 eV, direct, at Γ."]}, "run_times": {"this_calculation": ["VASP, vdW-DF3-opt2 single point, 2 runs (10 atoms): 19 s (4×4×4 k-mesh, spin-polarised, light settings) and 30 s (245 k-points) on 16 vCPUs (AMD EPYC).", "The learned potential PET-OMat, finite-difference Hessian to precondition DFT's relaxation (10 atoms): 10 s on 4 vCPUs (AMD EPYC).", "VASP, vdW-DF3-opt2 relaxation (10 atoms, 4×4×4 k-mesh, 3 steps): 34 s on 16 vCPUs (AMD EPYC).", "VASP, vdW-DF3-opt2 single point with band energies (10 atoms, 100 k-points, bands at 104 k-points): 43 s on 16 vCPUs (AMD EPYC).", "Together these used 34 vCPU-minutes."]}}